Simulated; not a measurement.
{"material": "amorphous Al₅₂Hf₄₈ oxide", "family": "amorphous high-κ oxides", "design": {"base": "Hf", "second": "Al", "second_percent": 52, "third": null, "third_percent": 0, "fourth": null, "fourth_percent": 0, "nitrogen": 0}, "nominal_atomic_percent": {"Al": 18.98, "Hf": 17.52, "O": 63.5}, "method": "One cell of this glass, which learned potentials quenched from the melt and DFT then relaxed. One cell's values scatter about the glass's. Springs kept the hot anions from pairing. So fast a quench leaves more disorder than a real glass has, and the composition may really crystallise or unmix. VASP then calculated the cells in r²SCAN+rVV10 at one k-point, without spin. A cell counts as relaxed if no force is over 0.15 eV/Å. A learned potential proposes how the ions follow a strain or a field, and directions in which it slides are pinned. That can leave one cell's modulus a fifth too high. The moduli are Voigt's averages, an upper bound. Neighbours are counted within 1.32 times the cation's usual distance to its three nearest anions, and their means are over the cations. The mean bond length averages each kind of bond's median. The formation energy is from the elements' crystals and molecules, whose runs had their own cutoff and k-meshes, with no correction. The electrons' responses are plain r²SCAN's. The spectrum is of independent electrons on a finer mesh, with the empty bands raised by HSE06's shift. Tauc's line is fitted where α is 30,000 to 200,000 per cm, and no gap is given where it ends well below the cells' lowest transitions. The index is at 633 nm, from ε∞ in a finite field, with that spectrum's dispersion.", "check_against_measurements": {"summary": "Against measurements on dense films and bulk glasses of oxides and oxynitrides, this method's mean error, and its root-mean-square error in a change, were: density 1% low and 5% (45 cases); Young's modulus 18% low and 21% (29 cases); index 1% high and 3% (34 cases); dielectric constant κ 3% low and 37% (76 cases); Tauc gap 13% low and 23% (31 cases, and 1 with no value). Over amorphous materials of all sorts, they were 1% high and 2% for 50 bond lengths, and 1% high and 13% for 53 coordination numbers. No formation energy or thermal conductivity was compared.", "properties": {"density": {"bar": "met", "least_change_taken_as_resolved": "12%"}, "Young's modulus": {"bar": "missed, with an error in a change of 21% (23% among films), against a bar of 11% and 64% for predicting no change", "least_change_taken_as_resolved": "26%"}, "refractive index": {"bar": "missed, with an error in a change of 4.1% among films, against a bar of 3.5% and 19% for predicting no change", "least_change_taken_as_resolved": "7%"}, "dielectric constant κ": {"bar": "missed, with an error in a change of 37% (45% among films), against a bar of 15% and 90% for predicting no change", "least_change_taken_as_resolved": "57%"}, "Tauc gap": {"bar": "missed, with an error in a change of 23%, against a bar of 9% and 39% for predicting no change", "least_change_taken_as_resolved": "26%"}, "mean bond length": {"bar": "missed, with an error in a change of 2.7% among films, against a bar of 2% and 22% for predicting no change", "least_change_taken_as_resolved": "4%"}, "mean coordination number": {"bar": "missed, with an error in a change of 13% (15% among films), against a bar of 10% and 69% for predicting no change", "least_change_taken_as_resolved": "17%"}}}, "atoms_in_the_cell": {"Al": 20, "Hf": 18, "O": 66}, "density_g_per_cm3": 6.762, "youngs_modulus_gpa": 183.009, "mean_coordination": 5.658, "mean_bond_length_angstrom": 1.983, "formation_energy_ev_per_atom": -3.491, "bulk_modulus_gpa": 155.642, "shear_modulus_gpa": 70.171, "failures": [], "structure_from_the_learned_potential": {"cubic_cell_side_angstrom": 10.588, "positions_angstrom": {"Al": [[4.411, 8.545, 10.159], [0.426, 7.7, 5.381], [7.091, 9.11, 9.345], [1.976, 2.013, 6.871], [10.069, 7.605, 8.761], [4.198, 3.624, 9.06], [2.316, 6.339, 3.06], [0.098, 10.401, 7.703], [1.291, 9.462, 9.958], [9.127, 3.62, 0.933], [0.118, 6.525, 0.69], [3.156, 5.837, 0.177], [7.867, 3.256, 4.16], [6.442, 9.309, 3.758], [3.354, 4.989, 6.424], [8.601, 3.317, 8.923], [5.091, 1.085, 0.101], [5.386, 1.624, 2.711], [5.294, 7.024, 2.206], [0.534, 1.969, 10.168]], "Hf": [[0.68, 4.25, 4.668], [5.863, 5.949, 5.094], [3.801, 8.281, 5.045], [2.778, 7.832, 7.798], [4.795, 0.207, 7.848], [6.117, 4.23, 1.203], [0.308, 9.055, 2.423], [7.872, 0.835, 6.453], [8.683, 5.363, 6.233], [3.216, 9.829, 2.365], [0.989, 4.505, 8.438], [2.57, 2.637, 2.514], [8.274, 6.162, 2.672], [10.559, 0.675, 4.376], [7.767, 8.309, 6.393], [4.758, 2.604, 5.5], [8.099, 0.61, 1.362], [6.975, 5.998, 9.314]], "O": [[3.505, 1.245, 6.662], [2.083, 5.872, 7.415], [3.864, 1.761, 3.906], [9.567, 1.906, 0.791], [7.309, 6.066, 0.748], [9.822, 5.143, 1.41], [9.279, 4.554, 4.283], [1.971, 8.274, 5.956], [0.419, 0.349, 9.368], [5.523, 4.615, 9.708], [4.41, 4.523, 5.0], [6.28, 2.389, 4.083], [9.78, 7.228, 6.685], [8.027, 9.984, 10.514], [0.811, 8.75, 8.205], [4.129, 6.626, 6.35], [8.525, 1.918, 7.958], [2.145, 8.196, 3.207], [1.824, 6.337, 1.269], [6.905, 6.486, 6.98], [10.455, 4.396, 6.655], [2.756, 4.463, 9.733], [1.674, 9.764, 1.038], [3.021, 9.483, 9.274], [4.102, 6.78, 3.638], [4.535, 3.218, 1.935], [5.427, 10.15, 9.839], [7.105, 4.261, 5.534], [6.801, 7.948, 2.622], [1.705, 2.294, 0.827], [10.444, 9.101, 4.495], [6.408, 1.895, 0.947], [8.313, 7.809, 8.783], [10.211, 3.485, 9.693], [4.308, 3.835, 7.36], [4.484, 1.887, 9.283], [9.18, 9.917, 7.021], [2.175, 3.542, 5.955], [4.578, 5.762, 1.181], [9.569, 10.563, 2.639], [6.588, 0.165, 2.686], [0.132, 6.075, 9.44], [8.333, 4.883, 8.191], [1.642, 0.15, 3.357], [0.739, 0.822, 6.378], [5.924, 7.751, 9.569], [1.533, 2.523, 8.467], [4.357, 8.429, 1.33], [2.175, 4.511, 3.173], [7.576, 9.855, 5.048], [4.135, 9.126, 6.965], [0.739, 2.46, 3.76], [7.751, 3.755, 10.385], [1.0, 6.271, 4.457], [5.976, 1.431, 6.707], [4.582, 9.689, 3.87], [8.833, 1.839, 4.911], [6.291, 5.503, 3.064], [4.108, 0.803, 1.511], [0.037, 8.231, 10.516], [3.402, 7.104, 9.594], [7.916, 3.666, 2.354], [5.924, 8.051, 5.158], [6.732, 9.745, 7.664], [8.101, 6.776, 4.743], [9.846, 7.402, 2.213]]}}, "structure_relaxed_by_dft": {"cubic_cell_side_angstrom": 10.569, "positions_angstrom": {"Al": [[4.4, 8.534, 10.147], [0.425, 7.69, 5.369], [7.07, 9.096, 9.329], [1.96, 2.003, 6.859], [10.053, 7.599, 8.754], [4.188, 3.613, 9.04], [2.309, 6.328, 3.061], [0.078, 10.39, 7.691], [1.305, 9.459, 9.931], [9.117, 3.611, 0.931], [0.114, 6.509, 0.704], [3.15, 5.826, 0.185], [7.846, 3.247, 4.154], [6.432, 9.293, 3.749], [3.337, 4.979, 6.4], [8.579, 3.299, 8.911], [5.086, 1.086, 0.101], [5.371, 1.62, 2.718], [5.287, 7.016, 2.198], [0.535, 1.97, 10.138]], "Hf": [[0.674, 4.234, 4.645], [5.849, 5.932, 5.085], [3.799, 8.271, 5.04], [2.779, 7.816, 7.778], [4.78, 0.198, 7.845], [6.107, 4.211, 1.204], [0.314, 9.04, 2.375], [7.842, 0.831, 6.439], [8.677, 5.352, 6.223], [3.213, 9.824, 2.379], [0.985, 4.503, 8.432], [2.557, 2.614, 2.51], [8.268, 6.145, 2.674], [10.526, 0.656, 4.362], [7.759, 8.289, 6.373], [4.732, 2.595, 5.504], [8.082, 0.614, 1.356], [6.967, 5.988, 9.293]], "O": [[3.488, 1.228, 6.655], [2.075, 5.861, 7.397], [3.848, 1.737, 3.9], [9.556, 1.897, 0.788], [7.309, 6.052, 0.74], [9.817, 5.121, 1.425], [9.254, 4.552, 4.271], [1.967, 8.268, 5.949], [0.414, 0.352, 9.35], [5.513, 4.604, 9.68], [4.395, 4.513, 4.98], [6.26, 2.383, 4.085], [9.775, 7.211, 6.682], [8.025, 9.957, 10.494], [0.807, 8.74, 8.2], [4.116, 6.612, 6.334], [8.542, 1.896, 7.943], [2.136, 8.189, 3.195], [1.823, 6.324, 1.274], [6.894, 6.473, 6.968], [10.447, 4.384, 6.64], [2.752, 4.46, 9.713], [1.7, 9.767, 1.022], [3.035, 9.487, 9.242], [4.091, 6.767, 3.627], [4.519, 3.218, 1.939], [5.43, 10.128, 9.834], [7.09, 4.252, 5.523], [6.789, 7.934, 2.618], [1.707, 2.288, 0.813], [10.435, 9.084, 4.469], [6.397, 1.9, 0.949], [8.297, 7.8, 8.77], [10.185, 3.492, 9.689], [4.289, 3.822, 7.338], [4.473, 1.881, 9.265], [9.154, 9.887, 7.003], [2.175, 3.523, 5.932], [4.583, 5.755, 1.169], [9.549, 10.535, 2.621], [6.577, 0.172, 2.684], [0.112, 6.065, 9.436], [8.307, 4.854, 8.169], [1.636, 0.161, 3.337], [0.728, 0.815, 6.362], [5.897, 7.732, 9.534], [1.518, 2.521, 8.455], [4.351, 8.418, 1.337], [2.167, 4.501, 3.161], [7.566, 9.843, 5.033], [4.14, 9.099, 6.952], [0.729, 2.45, 3.744], [7.735, 3.741, 10.371], [1.008, 6.261, 4.456], [5.959, 1.439, 6.712], [4.587, 9.682, 3.877], [8.815, 1.839, 4.897], [6.285, 5.495, 3.06], [4.102, 0.81, 1.507], [0.058, 8.228, 10.524], [3.365, 7.107, 9.596], [7.901, 3.654, 2.355], [5.919, 8.033, 5.145], [6.715, 9.739, 7.651], [8.105, 6.777, 4.742], [9.825, 7.384, 2.211]]}}, "run_times": ["melt and quench on the learned potential PET-MAD-S 1.6, 6 runs (96 to 104 atoms): 3,528 to 4,464 s each on 4 vCPUs (Intel Xeon).", "r²SCAN+rVV10 relaxation in VASP, 6 runs (96 to 104 atoms): 186 to 567 s each on 16 vCPUs (AMD EPYC, Intel Xeon).", "r²SCAN response to a field in VASP, 4 runs (96 to 104 atoms): 713 to 1,488 s each on 16 vCPUs (AMD EPYC, Intel Xeon).", "r²SCAN+rVV10 force constants in VASP, 4 runs (96 to 104 atoms): 436 to 509 s each on 16 vCPUs (Intel Xeon).", "r²SCAN+rVV10 elastic constants in VASP, 6 runs (96 to 104 atoms): 634 to 1,159 s each on 16 vCPUs (AMD EPYC, Intel Xeon).", "HSE06 levels in VASP, 4 runs (96 to 104 atoms): 112 to 188 s each on 16 vCPUs (AMD EPYC, Intel Xeon).", "r²SCAN optical spectrum in VASP, 4 runs (96 to 104 atoms): 431 to 825 s each on 16 vCPUs (AMD EPYC, Intel Xeon)."]}